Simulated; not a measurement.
{"formula": "ZrC5H5Br3", "space_group": "P-1", "property": "relaxed structure and formation energy", "method": {"name": "r²SCAN+rVV10", "program": "dft", "known_error": "On molecular and organic crystals with hydrogen in our tests, none with a Hubbard U, it put 14 formation energies 0.1 eV per atom below their measured enthalpies, and made volumes 5% too small, on average. Its competing phases and elements may have used one too. Put on one zero, their energies agreed within 0.13 meV per atom in nine of ten, but about one magnetic run in fifty ended in another state."}, "notes": ["The hull is built from a list of measured and predicted phases of these elements, in the same method. Most of those were relaxed by a learned potential and then loosely by DFT, which in a few left the potential's cell as it was.", "In our tests the cohesive energies of 22 transition metals missed by 0.4 eV per atom on average, and a compound carries its elements' errors in proportion.", "The formation energy leaves out zero-point energy, which matters with so much hydrogen.", "An organic compound can lie far above the hull and still keep, since its bonds change only over high barriers.", "A label such as C1 counts that element's sites, in the structure's order.", "Our list of phases has no other structure of this formula, so none was compared.", "The gap in r²SCAN+rVV10 is typically 20 to 30% too narrow, by our tests."], "structure": {"cell": {"a": 6.6, "b": 7.124, "c": 9.042, "alpha": 100.47, "beta": 92.26, "gamma": 102.87}, "sites": [["Zr", "2i", 0.2199, 0.4265, 0.3356], ["C", "2i", 0.0645, 0.8766, 0.7606], ["C", "2i", 0.083, 0.2945, 0.0643], ["C", "2i", 0.0909, 0.7377, 0.8496], ["C", "2i", 0.1262, 0.0724, 0.2092], ["C", "2i", 0.2188, 0.1796, 0.1022], ["H", "2i", 0.1105, 0.3907, 0.9843], ["H", "2i", 0.1719, 0.9346, 0.6843], ["H", "2i", 0.1913, 0.9702, 0.2593], ["H", "2i", 0.2219, 0.6703, 0.8517], ["H", "2i", 0.3673, 0.1755, 0.0572], ["Br", "2i", 0.0425, 0.322, 0.5987], ["Br", "2i", 0.4357, 0.6779, 0.1919], ["Br", "2i", 0.4684, 0.7241, 0.5783]], "relaxed_in": "r²SCAN+rVV10", "before_relaxation": {"source": "a measured one from the Crystallography Open Database", "space_group": "P-1", "cell": {"a": 6.606, "b": 7.181, "c": 9.042, "alpha": 100.62, "beta": 92.01, "gamma": 103.1}, "sites": [["Zr", "2i", 0.221, 0.4262, 0.3372], ["C", "2i", 0.0618, 0.8769, 0.7595], ["C", "2i", 0.0863, 0.2934, 0.066], ["C", "2i", 0.0891, 0.7406, 0.848], ["C", "2i", 0.1282, 0.0716, 0.2117], ["C", "2i", 0.2205, 0.1792, 0.1048], ["H", "2i", 0.1093, 0.3774, 0.9953], ["H", "2i", 0.1566, 0.926, 0.6914], ["H", "2i", 0.1841, 0.9817, 0.2556], ["H", "2i", 0.2043, 0.682, 0.8497], ["H", "2i", 0.3513, 0.1752, 0.0655], ["Br", "2i", 0.0418, 0.3259, 0.599], ["Br", "2i", 0.434, 0.6753, 0.1926], ["Br", "2i", 0.468, 0.7212, 0.5768]]}}, "values": {"formation_energy_eV_per_atom": -0.497, "energy_above_hull_meV_per_atom": 88, "cohesive_energy_eV_per_atom": 4.83, "band_gap_eV": 2.58, "gap_is_direct": false, "least_direct_gap_eV": 2.66, "density_g_per_cm3": 3.24, "volume_Å3_per_atom": 14.5, "magnetic_order": "none", "dimensions_of_bonding": 1, "is_polar": false, "nearest_neighbours_Å": {"C–H": 1.08, "Zr–C": 2.49, "Zr–Br": 2.6}, "neighbours": {"Zr": "5 C (1 at 2.49, 1 at 2.50 and 3 at 2.52 Å) and 5 Br at 2.60 to 2.91 Å", "C1, C2, C3, C4 and C5": "1 H at 1.08 Å, 2 C at 1.41 to 1.42 Å (C–C–C 108°) and 1 Zr at 2.49 to 2.52 Å", "H1, H2, H3, H4 and H5": "1 C at 1.08 Å", "Br1 and Br3": "2 Zr at 2.67 to 2.91 Å (103 to 106° apart)", "Br2": "1 Zr at 2.60 Å"}, "lowest_mixture_of_other_formulas": [{"formula": "CH4", "space_group": "I-43m", "share_of_atoms": 0.446, "formation_energy_eV_per_atom": -0.258, "structure_is_from": "the Materials Project"}, {"formula": "C", "share_of_atoms": 0.261}, {"formula": "Zr6CBr14", "space_group": "Cmce", "share_of_atoms": 0.15, "formation_energy_eV_per_atom": -1.628, "structure_is_by_analogy": true}, {"formula": "ZrBr4", "space_group": "P2/c", "share_of_atoms": 0.143, "formation_energy_eV_per_atom": -1.582, "structure_is_by_analogy": true}], "energy_above_that_mixture_meV_per_atom": 88}, "measured": ["Measured at 150 K: a = 6.606 Å, b = 7.181 Å, c = 9.042 Å, α = 100.62°, β = 92.01° and γ = 103.10° (Glöckner et al., Organometallics, 2008; COD 4070529). The relaxed volume is 0.8% smaller. In the measured cell, the relaxed fractional coordinates put every atom but H within 0.04 Å of its measured place, and every H within 0.16 Å. A measured place of H is often rough, above all where it was found with X-rays, which hardly see H and put it too near the atom that it is bonded to.", "Measured: volume 14.62 Å³/atom (150 K, diffraction)."], "notes_on_the_results": {"notes": ["DFT reaches this structure both by itself and after a learned potential has taken the relaxation's first steps. No distortion of lower symmetry was looked for, except any that an order of spins or orbitals brings, so the crystal may be unstable against one.", "Through its 5 C and 5 Br, Zr shares edges with 2 Zr.", "The strongest bonds, judged by their lengths, form chains, and the shortest contact between those is H–H at 2.35 Å. Between atoms other than H it is C–C at 3.26 Å.", "The formation energy is relative to ω-Zr (lower in r²SCAN+rVV10 than its usual form), graphite, H₂ molecules and solid Br₂.", "No moments survive from a start with parallel spins.", "The band gap is indirect, from the zone-boundary point k = (0, 0.5, −0.5) to a point near k = (−0.28, 0.17, 0.33). The least direct gap lies at the zone-boundary point k = (0, 0.5, −0.5). Here k is in the reciprocal axes of the conventional cell."]}, "run_times": {"relaxation_and_ground_state": ["The learned potential PET-MAD, first guess at the structure, which DFT may not use (28 atoms): 15 s on 4 vCPUs (AMD EPYC).", "r²SCAN+rVV10 single point, 2 runs (28 atoms, 24 k-points, spin-polarised): 10 to 12 s each on 16 vCPUs (AMD EPYC).", "r²SCAN+rVV10 relaxation, 4 runs (28 atoms): from 11 s (18 k-points, 6 steps) to 17 s (100 k-points, 2 steps) on 16 vCPUs (AMD EPYC), summing to 58 s.", "r²SCAN+rVV10 single point with band energies, 3 runs (28 atoms, 30 k-points): from 7 s (bands at 15 k-points) to 24 s (bands at 114 k-points) on 16 vCPUs (AMD EPYC), summing to 42 s.", "Together these used 34 vCPU-minutes."]}}